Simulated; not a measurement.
{"formula": "Zr3FeRu2", "space_group": "P4/mmm", "property": "magnetic moments under pressure", "method": {"name": "r²SCAN, from cells of slightly less and more volume with the shape and atoms relaxed, at 0 K", "program": "dft", "known_error": "In our tests of r²SCAN on three strongly magnetic metals, the net moment's fall with pressure was within 12% of the measured one in two of them, but three times too small in YFe₂, and in 29 crystals whose d ln m/d ln V was 1 or more, another meta-GGA found no magnetic order in half, and typically differed by a factor of two in the rest."}, "notes": ["The remaining notes are on the crystal's structure and ground state.", "r²SCAN puts the magnetic metals Cr, Fe and Co too low in energy beside many of their compounds, so one that has been made can seem unstable, most of all where that element is among its competing phases.", "r²SCAN can give a metal moments that are too large, or that the real one lacks, and can choose the wrong order."], "values": {"log_moment_slope_with_log_volume": 2.83, "hydrostatic_bulk_modulus_GPa": 170}, "structure": {"cell": {"a": 3.243, "c": 9.682}, "sites": [["Zr", "1a", 0, 0, 0], ["Zr", "2g", 0, 0, 0.3385], ["Fe", "1d", 0.5, 0.5, 0.5], ["Ru", "2h", 0.5, 0.5, 0.1675]], "relaxed_in": "r²SCAN", "starting_structure": "a calculated one from the Alexandria database"}, "ground_state": {"method": "r²SCAN", "program": "dft", "energy_above_hull_meV_per_atom": 37, "magnetic_order": "antiferromagnetic"}, "notes_on_the_results": {"notes": ["With 2% less and more volume (steps of 0.02 in ln V), and the shape and atoms relaxed, in the same magnetic order, the pressure changes by +3.55 and −3.27 GPa, which is a bulk modulus of 170 GPa. Each 1% of volume changes a by 0.33% and c by 0.34%.", "The integral of the spin density's size, which is 0.43 μB per atom, changes by −5.58% when squeezed and by +5.72% when stretched, so d ln m/d ln V is 2.83."]}, "run_times": {"this_property": ["r²SCAN relaxation in a fixed cell, 5 runs (12 atoms, 484 k-points, spin-polarised): from 16 s (1 step) to 32 s (3 steps) on 16 vCPUs (AMD EPYC), summing to 2.1 min."]}}